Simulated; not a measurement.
{"step": "CH3C(CH2)CHC(CH3)CH2O* + O* → CH3C(CH)CHC(CH3)CH2O* + OH*", "face": "Ru(10-11)", "about": "Part of a network of reactions for the thermal atomic layer deposition of Ru on itself. The slab was cut from the crystal at rev-vdW-DF2's lattice (a = 2.711, c = 4.276 Å), and is 6.5 Å thick, with its lowest 50% of atoms held. In rev-vdW-DF2 its surface energy is 10% above that of the lowest face that was tried, (0001). In rev-vdW-DF2's tests of this slab with Cl, CO and an adatom, a finer k-mesh than the energies' moved an energy of adsorption by up to 0.02 eV (1.0%), a wider cell (where the site was the same) by 0.008 eV (0.4%), and more held layers by 0.09 eV (4.8%), where the percentages are of those energies' mean size.", "method": "Plane-wave PAW DFT in our DFT code. rev-vdW-DF2 made the structures and vibrations, from starts that learned potentials proposed, and r²SCAN+rVV10, optB88-vdW and RPBE are single points on those structures. optB88-vdW is close kin to rev-vdW-DF2, so their agreement shows little, and RPBE has no dispersion, so it binds large fragments too weakly. A star marks what is adsorbed. Each fragment is alone in its cell on a clean face, where a film that grows is crowded and rough. Energies are electronic, with no zero-point energy unless they say so. The slab is Ru56, with its lowest 28 atoms held, in a cell of 0.93 nm² by 25 Å, with a dipole correction. Its k-mesh is 2×2 shifted for structures and 3×3 for energies, which are extrapolated from a Gaussian smearing of 0.2 eV. Each energy had a search for lower electronic states. rev-vdW-DF2's also tested for a magnet, and the other methods have spin only where it found one. Wavenumbers are with the slab held still, so by the reduced mass the stretch of a bond to one of its atoms is too low, by up to about half where that atom is much the lighter. Reactants and products are each at their lowest found, and apart, from runs that aren't among those timed here. Atoms count as bonded within 1.22 times the sum of their covalent radii plus 0.1 Å, and hollows of different stacking aren't told apart.", "search": "The learned potential PET-MAD began 18 scans and 40 guesses with the bonds half made, and refined the lowest, which it also tried at 24 other places. Another learned potential climbed from 32 copies of the lowest tops. DFT tried 4 of the lowest paths, and a lower one may exist. Moves between sites and conformers are taken to be faster than the step. One calculator jumped between all these structures, which is the likely cause of any warning on its trajectory's energy.", "known_errors": ["Against 15 barriers of small molecules on Ru, Rh, Ir and NiAl, derived from measurements (three are those of functionals that match molecular beams, one of them RPBE), the mean absolute error was 0.41 eV (46% of the mean size) in rev-vdW-DF2, 0.50 (55%) in r²SCAN+rVV10, 0.35 (39%) in optB88-vdW and 0.16 (18%) in RPBE. On average rev-vdW-DF2 put the 7 from the gas 0.56 eV (77%) too low, the 5 splittings on the surface 0.29 eV (31%) too low and the 3 recombinations 0.28 eV (22%) too high. In rev-vdW-DF2, 29 differences between them of over 0.2 eV (0.87 on average) were 58% off, and 86% had the right sign. So rev-vdW-DF2 missed our pass mark (0.2 eV and 25%, with differences under 50% off and 85% right in sign). RPBE met it. Trends between faces are barely tested. No measured case had a halogen, a precursor or a large ligand, or was on Mo or a silicide.", "A random 162 steps were searched again on PET-MAD alone, about three times as hard and from another seed. In rev-vdW-DF2 its top was over 0.1 eV lower (about 14% of a typical barrier) in 24, and that much higher in 11. Only 10 of the lower ones were converged saddles that lead to the products, and those were at most 0.5 eV lower.", "As a test of the program alone, VASP made r²SCAN+rVV10 single points on the same structures for 1099 steps of smaller fragments without spin. Its barriers differed from our DFT code's by a mean 0.004 eV (0.6% of their mean size), and by at most 0.03."], "outcome": "The top is a saddle that was converged on DFT's forces, with a negative curvature along its mode. DFT relaxations from its two sides gave the structures before and after it. Those could stop at 0.05 eV/Å, so either may be a shelf and no true minimum.", "top_above_the_reactants_eV": {"rev-vdW-DF2": 1.28, "r²SCAN+rVV10": 1.4, "optB88-vdW": 1.3, "RPBE": 1.31, "range": "0.12 eV, 9% of their mean size (0.12 eV without RPBE)"}, "reaction_energy_eV": {"rev-vdW-DF2": 0.05, "r²SCAN+rVV10": -0.01, "optB88-vdW": 0.07, "RPBE": 0.15, "range": "0.16 eV, of values near zero (0.08 eV without RPBE)", "signs": "too near zero to tell"}, "rates": {"about": "By transition-state theory, at kT/h over the highest in free energy of the top and the two sides, with no tunnelling, diffusion or count of equivalent paths. Where two fragments meet, a constant is per site, and is to be multiplied by both coverages. The adsorbate's atoms vibrate harmonically on a rigid slab, with imaginary modes and those under 50 cm⁻¹ raised to that, which understates the entropy of what is loosely bound.", "°C": [200, 300, 400], "forward": {"rev-vdW-DF2_zero_point_change_to_the_top_eV": -0.14, "rev-vdW-DF2_prefactor_over_the_top_at_300_°C_per_s": "1.1e+13", "log10_rate_constant_per_s": {"rev-vdW-DF2": [0.7, 2.9, 4.5], "r²SCAN+rVV10": [-0.5, 1.9, 3.6], "optB88-vdW": [0.6, 2.8, 4.4], "RPBE": [0.4, 2.7, 4.3], "range": [1.2, 1.0, 0.9], "range_without_RPBE": [1.2, 1.0, 0.9]}}, "backward": {"rev-vdW-DF2_zero_point_change_to_the_top_eV": -0.12, "rev-vdW-DF2_prefactor_over_the_top_at_300_°C_per_s": "9.2e+12", "log10_rate_constant_per_s": {"rev-vdW-DF2": [1.1, 3.2, 4.7], "r²SCAN+rVV10": [-0.7, 1.7, 3.4], "optB88-vdW": [1.2, 3.2, 4.7], "RPBE": [1.9, 3.8, 5.2], "range": [2.6, 2.1, 1.8], "range_without_RPBE": [1.9, 1.5, 1.3]}}}, "in_rev-vdW-DF2": {"apart": {"CH3C(CH2)CHC(CH3)CH2O*": "C to 3 Ru; C to 1 Ru (×2); C to 2 Ru; O to 2 Ru", "O*": "O to 3 Ru", "CH3C(CH)CHC(CH3)CH2O*": "C to 3 Ru; C to 1 Ru (×3); O to 2 Ru", "OH*": "O to 3 Ru"}, "along_the_path": {"before": {"eV_against_the_top_on_the_structures_mesh": -1.31, "parting_C1–H3_Å": 1.14, "forming_H3–O20_Å": 3.83, "bonded": "C to 2 Ru (×2); C to 1 Ru (×2); O to 2 Ru; O to 3 Ru"}, "top": {"eV_against_the_top_on_the_structures_mesh": 0.0, "parting_C1–H3_Å": 1.49, "forming_H3–O20_Å": 1.35, "bonded": "C to 2 Ru (×2); C to 1 Ru (×2); O to 2 Ru (×2)"}, "after": {"eV_against_the_top_on_the_structures_mesh": -0.91, "parting_C1–H3_Å": 2.88, "forming_H3–O20_Å": 0.98, "bonded": "C to 3 Ru (×2); C to 1 Ru (×2); H to 1 Ru; O to 2 Ru (×2)"}}, "at_the_top": {"bonds_to_the_slab_Å": {"C1–Ru(s)": [2.11, 2.36], "C4–Ru(s)": [2.21], "C9–Ru(s)": [2.38, 2.44], "C11–Ru(s)": [2.16], "O19–Ru(s)": [2.08, 2.13], "O20–Ru(s)": [2.0, 2.03]}, "own_bonds_Å": {"C1–C4": 1.45, "C4–C5": 1.51, "C4–C9": 1.46, "C9–C11": 1.46, "C11–C12": 1.52, "C11–C16": 1.53, "C16–O19": 1.44}, "bader_charge_e": -1.65, "bader_charges_e": {"C1": -0.39, "C4": -0.08, "C5": 0.03, "C9": -0.19, "C11": -0.1, "C12": 0.02, "C16": 0.48, "O19": -0.99, "O20": -0.92}, "work_function_eV": {"clean": 5.2, "with_it": 4.16}, "d_band_centre_of_the_bonded_atoms_when_clean_eV": -1.38, "largest_move_of_a_slab_atom_Å": 0.11, "wavenumbers_cm-1": "1627i 95 97 105 153 156 186 222 265 281 284 302 319 331 352 363 388 432 465 476 500 585 634 737 769 837 917 920 935 982 989 1002 1022 1061 1087 1092 1174 1189 1212 1261 1270 1307 1334 1351 1357 1414 1417 1426 1433 1452 2515 2888 2899 2930 2933 2944 2979 3008 3016 3038", "structure_Å": "C1 0.00 0.00 1.63; H2 0.10 0.94 2.20; H3 -1.41 -0.45 1.48; C4 0.84 -1.06 2.15; C5 1.78 -0.71 3.29; H6 1.43 -1.16 4.23; H7 2.81 -1.05 3.11; H8 1.82 0.38 3.42; C9 0.53 -2.44 1.81; H10 -0.60 -2.60 1.69; C11 1.20 -3.69 2.16; C12 2.51 -3.70 2.93; H13 2.96 -4.71 2.86; H14 3.25 -2.99 2.54; H15 2.35 -3.48 4.00; C16 0.29 -4.86 2.54; H17 -0.71 -4.50 2.86; H18 0.74 -5.41 3.38; O19 0.07 -5.80 1.48; O20 -2.70 -0.85 1.41; Ru(s) -0.69 0.46 -0.31; Ru(s) 1.57 -0.84 0.08; Ru(s) -0.67 -2.29 -0.31; Ru(s) 1.61 -3.61 0.04; Ru(s) -0.69 -5.00 -0.29; Ru(s) 1.54 -6.31 0.03; Ru(s) -3.32 0.51 0.08; Ru(s) -3.31 -2.28 0.10"}}, "run_times": ["a search for a fragment's poses with the learned potential PET-MAD (75 atoms): 557 s on 16 vCPUs (AMD EPYC).", "a search for a step's saddles with the learned potential PET-MAD (76 atoms): 2,135 s on 16 vCPUs (Intel Xeon).", "rev-vdW-DF2 search for a saddle and its ends in our DFT code, with the learned potential PET-MAD choosing the steps, 2 runs (76 atoms): 437 to 2,797 s each on 16 vCPUs (AMD EPYC, Intel Xeon).", "rev-vdW-DF2 relaxation of a slab in our DFT code (56 atoms): 27 s on 16 vCPUs (AMD EPYC).", "rev-vdW-DF2 single point on a slab in our DFT code, with a search for lower electronic states, 3 runs (56 to 76 atoms): 19 to 386 s each on 16 vCPUs (AMD EPYC, Intel Xeon).", "r²SCAN+rVV10 single point on a slab in our DFT code, with a search for lower electronic states, 2 runs (56 to 76 atoms): 107 to 200 s each on 16 vCPUs (AMD EPYC, Intel Xeon).", "optB88-vdW single point on a slab in our DFT code, with a search for lower electronic states, 2 runs (56 to 76 atoms): 40 to 68 s each on 16 vCPUs (AMD EPYC, Intel Xeon).", "RPBE single point on a slab in our DFT code, with a search for lower electronic states, 2 runs (56 to 76 atoms): 29 to 126 s each on 16 vCPUs (AMD EPYC, Intel Xeon).", "searches for saddles and their ends with a learned potential, and not DFT (76 atoms): 10 s on one shared H100.", "rev-vdW-DF2 force constants of an adsorbate by finite differences in our DFT code, 4 runs (76 atoms): 350 to 418 s each on 16 vCPUs (AMD EPYC)."]}